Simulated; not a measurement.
{"formula": "Ta6MoOs", "space_group": "I4/mmm", "property": "optical response and colour of a metal", "method": {"name": "r²SCAN", "program": "dft", "known_error": "In our tests on 21 metals, its reflectance near 633 nm missed the measured one by 4 percentage points in the median, but by 19 to 28 in copper, TiN and AuAl₂, and in an earlier test by 38 in VN."}, "notes": ["The spectrum is that of independent particles, without local fields or spin–orbit coupling. The free electrons' damping isn't calculated, but taken as 0.1 eV. The transitions between bands are smeared by 0.1 eV, and their lifetimes, which would smooth peaks and dips, are left out.", "A reflectance is a flat surface's at normal incidence, and the colour is that of its mirror reflection in daylight. They and ε are means over polarisations. The film is free-standing and has that mean ε, and the sunlight is AM1.5G. The sphere is far smaller than the wavelength, and a value for a range is a mean over photon energy.", "The lowest plasmon is taken as the first energy at which ε₁ rises through zero with an ε₂ under 2, or under 5 if that zero is sharp. The strongest peak of energy loss can lie far higher. Over 8 eV ε₁ often grazes zero, so the plasmon can be many eV wide, and another zero could have counted. Its energy hasn't been tested against measurement."], "values": {"unscreened_plasma_energy_of_free_electrons_eV": 6.34, "least_unscreened_plasma_energy_over_polarisations_eV": 5.2, "polarisation_of_plasmon_and_onset": "across c", "lowest_plasmon_eV": 23.42, "interband_onset_eV": null, "reflectance_percent": {"450 nm": 51, "550 nm": 50, "633 nm": 57, "650 nm": 58}, "permittivity_at_633_nm": {"ε1": -1.4, "ε2": 21}, "interband_ε2": {"0.5 eV": 37, "0.75 eV": 22, "1 eV": 23, "1.25 eV": 27, "1.5 eV": 27, "2 eV": 20, "3 eV": 20, "5 eV": 13}, "plasmonic_quality_−ε1/ε2_at_633_nm": 0.07, "colour_CIELAB": {"L*": 77, "a*": 4, "b*": 1, "C*": 4}, "sunlight_absorbed_by_an_opaque_piece_percent": 39, "daylight_through_a_10_nm_film_percent": 23, "width_of_hyperbolic_range_eV": 0.0, "absorption_of_a_small_sphere_in_water_um2_per_um3": {"400 to 700 nm": 12, "700 to 1350 nm": 4.9}, "mean_interband_ε2_from_800_to_2500_nm": 25}, "structure": {"cell": {"a": 4.544, "c": 13.235}, "sites": [["Ta", "4e", 0, 0, 0.2489], ["Ta", "8g", 0, 0.5, 0.1195], ["Mo", "2a", 0, 0, 0], ["Os", "2b", 0, 0, 0.5]], "relaxed_in": "r²SCAN", "starting_structure": "a calculated one from the Alexandria database"}, "ground_state": {"method": "r²SCAN", "program": "dft", "energy_above_hull_meV_per_atom": 5, "magnetic_order": "none"}, "notes_on_the_results": {"notes": ["The free electrons' plasma energy is 6.34 eV (6.8 across c and 5.2 along c). The plasmon is given for light polarised across c, where the crystal conducts best. That polarisation's ε₁ first rises through zero at 2.19 eV, but with an ε₂ of 16 that is too damped to count as a plasmon. The lowest zero that is sharp, or has little loss, is the plasmon at 23.42 eV.", "Up to 8 eV, the mean ε₂ of the transitions between bands has local peaks of 27 at 1.2 eV and 16 at 5.5 eV. For light polarised across c, the ε₂ of the transitions between bands is already over 1 at 0.3 eV, the lowest energy that is looked at, so no onset is given. A clear window, in which it stays under 1 just above the plasmon, is looked for only where the plasmon lies under 5 eV.", "At 633 nm, by axis, ε is −4.7 + 19i across c and 5.2 + 24i along c. Depending on the polarisation, it reflects 58% across c and 54% along c, a contrast of 5 points by the unrounded values.", "The absorption of a small sphere of it in water has no strong, clear peak between 0.5 and 5 eV, but rises to 37 μm² per μm³ by 5 eV. The sphere's plasmon needs ε₁ near −3.5 and a small ε₂.", "From 1.33 eV to 2.18 eV, ε₁ is negative for one polarisation and positive for another, and that is the widest of several such stretches. But to count as hyperbolic it has to be larger in size than ε₂ in both, and no such range is 0.05 eV wide. Within that stretch it comes nearest at 1.99 eV, where ε is −4.1 + 19i across c and 5.3 + 24i along c."]}, "run_times": {"this_property": ["r²SCAN single point with independent-particle optics (8 atoms, 512 k-points, 137 bands, k·p interpolation between the k-points): 3.0 min on 4 vCPUs (Intel Xeon)."]}}